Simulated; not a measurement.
{"material": "Immm Nb₃B₄(001) on P6₃/m Nb₃S₄(10-10)", "family": "joints between two conductors", "design": {"substrate": "Nb3S4", "film": "Nb3B4", "fit": 1}, "method": "One abrupt interface between two stoichiometric slabs in vacuum, at 0 K, with the film strained to the substrate. Indices are on the axes of each space group's standard setting. Each crystal was relaxed beforehand in r²SCAN+rVV10 in VASP. The learned potential PET-MAD ranked its faces and endings, and with D3 chose the arrangement, and but for magnetic metals and some other magnets set the film's thinning and inner displacements and each slab's far face, which DFT holds as they are. r²SCAN+rVV10 in our DFT code (PAW, 480 eV, dipole correction) relaxed up to 6 Å on each side of the interface, and the same atoms of each slab alone, for up to three pairs of endings. The values are those of the pair with the highest work of separation less the cost of its two cuts, which is the potential's less what the bare slabs gain in DFT.", "check_against_measurements": {"summary": "The works were compared with published values for 30 pairs. The 6 pairs of solid elements, whose values rest on estimated surface energies, were 0.27 J/m² off (root mean square), but the 24 of a metal on a carbide, nitride or boride, mostly measured as liquid drops and then raised by 28% (the median by which the solid metals' calculated surface energies exceed their liquids' measured surface tensions), were 1.3 J/m² too high on average, and their differences hardly beat predicting none (1.15 against 1.26 J/m²). The work functions of 41 faces, nearly all of elements, were 0.31 eV off, and 0.11 eV too low on average. Works between other compounds, and the distance, are unchecked. About a fifth of the library was added after this comparison: most of its magnets, ordered alloys and semimetals, every crystal of over 24 atoms, and those with Pr, Nd or a noble gas.", "properties": {"work of separation": {"bar": "missed, with an error in a change of 1.18 J/m², against a bar of 0.45 and 1.44 for predicting no change", "least_change_taken_as_resolved": "1.45 J/m²"}, "contact potential": {"bar": "missed, with an error in a change of 0.41 eV, against a bar of 0.30 and 0.82 for predicting no change", "least_change_taken_as_resolved": "0.45 eV"}}}, "warnings": ["Nothing tests how far the two crystals would react in time, or whether this interface could be grown. Other faces, endings or oxygen contents can give very different values."], "substrate": {"formula": "Nb3S4", "space_group": "P6_3/m", "lattice_lengths_A": [9.586, 9.586, 3.385], "face": "(10-10)", "cells_in_the_ending": 1, "outer_planes_before_relaxing": "S, S₂ at 0.4 Å, Nb at 0.7 Å, Nb₂ at 1.8 Å", "on_the_relaxed_bare_face": "each element's outermost atom lies at a depth of 0.0 Å for S and 0.9 Å for Nb", "bare_work_function_eV": 5.07}, "film": {"formula": "Nb3B4", "space_group": "Immm", "lattice_lengths_A": [3.141, 3.298, 14.069], "face": "(001)", "cells_in_the_ending": 1, "outer_planes_before_relaxing": "Nb, B at 0.7 Å, B at 1.7 Å, Nb at 2.6 Å", "on_the_relaxed_bare_face": "each element's outermost atom lies at a depth of 0.0 Å for Nb and 0.7 Å for B", "note": "The lattice lengths are the unstrained crystal's, and the bare levels the strained film's.", "bare_work_function_eV": 3.94}, "fit": "3 cells of Nb₃B₄(001) on 1 of Nb₃S₄(10-10), with [010] along [0001], in 32.4 Å² and 70 atoms; the film is strained by +2.6% and +1.7% in the plane and −0.9% along its normal", "values": {"work_of_separation_J_per_m2": 2.94, "shortest_distance_across_A": 2.38, "contact_potential_eV": -1.13}, "standard_errors": {"work_of_separation_J_per_m2": 0.08, "contact_potential_eV": 0.7, "shortest_distance_across_A": 0.03}, "definitions": {"work_of_separation_J_per_m2": "The energy to part the interface into two relaxed slabs, with the film still strained.", "shortest_distance_across_A": "The shortest distance between an atom of the substrate and one of the film.", "contact_potential_eV": "The film's work function less the substrate's, on the bare faces that join.", "standard_errors": "Rough allowances for tied endings, a field in a slab, charge in r²SCAN's bands or a semimetal's gap on the k-mesh. They aren't statistical, and leave out the method's own error."}, "search": ["the learned potential PET-MAD, with D3's dispersion, relaxed 32 placings of 2 pairs of endings, and has a work of separation of 3.02 J/m² for this one", "Nb₃S₄ ends, before relaxing and in one cell of its face, in S, S₂ at 0.4 Å, Nb at 0.7 Å, Nb₂ at 1.8 Å", "Nb₃B₄ ends, before relaxing and in one cell of its face, in Nb, B at 0.7 Å, B at 1.7 Å, Nb at 2.6 Å"], "other_endings": ["in the same DFT with Nb₃S₄ ending in Nb, S at 0.5 Å, S at 1.4 Å, Nb at 1.9 Å, which ranks 0.17 J/m² behind: contact potential +0.27 eV and work of separation 2.78 J/m², with a bare work function of 3.67 eV for Nb₃S₄ and B–Nb nearest across (its joined cell's furthest atom, of S, moved 0.18 Å)", "another pair of endings ties with the first, in this ranking or in the potential's alone, so its values could have come first"], "bonding": "shortest distance across 2.38 Å (Nb–S, the film's atom first); contacts within 1.17 times their covalent radii and 0.7 Å of both atoms' shortest: Nb–S 12.3 per nm² at 2.38–2.60 Å", "structure": {"cell_A": [[3.385, 0.0, 0.0], [0.0, 9.586, 0.0], [0.0, 0.0, 43.2]], "symbols": "Nb S S Nb S S S Nb Nb Nb Nb S S S Nb S S Nb S S S Nb Nb Nb Nb S S S Nb B B Nb B B Nb Nb B B Nb B B Nb Nb B B Nb B B Nb Nb B B Nb B B Nb Nb B B Nb B B Nb Nb B B Nb B B Nb", "substrate_atoms": 28, "positions_from_the_learned_potential_A": [[0.85, 5.41, 7.16], [0.85, 3.07, 7.38], [2.54, 6.63, 8.44], [2.54, 4.14, 8.86], [2.54, 1.96, 10.32], [0.85, 4.81, 10.72], [0.85, 8.52, 10.83], [2.54, 6.75, 11.06], [0.85, 1.28, 11.97], [2.54, 3.54, 12.23], [0.85, 7.66, 13.16], [2.54, 5.89, 13.39], [2.54, 9.59, 13.49], [0.85, 2.86, 13.87], [0.85, 0.68, 15.32], [0.85, 7.82, 15.78], [2.54, 1.76, 16.73], [2.54, 8.91, 17.19], [2.54, 6.66, 18.55], [0.84, 9.56, 18.98], [0.84, 3.57, 19.33], [2.54, 1.83, 19.38], [0.85, 5.97, 20.19], [2.54, 8.33, 20.41], [0.84, 2.91, 21.82], [2.53, 1.02, 21.67], [2.54, 4.8, 21.75], [0.84, 7.53, 22.05], [0.84, 9.29, 36.04], [2.53, 1.31, 35.36], [2.53, 9.3, 34.42], [0.84, 1.31, 33.54], [2.53, 2.9, 32.64], [2.53, 1.31, 31.69], [0.84, 2.91, 30.98], [2.53, 1.31, 29.15], [0.84, 9.3, 28.44], [0.84, 1.31, 27.49], [2.53, 9.29, 26.58], [0.84, 1.32, 25.68], [0.84, 2.91, 24.71], [2.53, 1.32, 24.03], [0.84, 2.9, 36.04], [2.53, 4.5, 35.36], [2.53, 2.91, 34.42], [0.84, 4.5, 33.54], [2.53, 6.1, 32.64], [2.53, 4.5, 31.69], [0.84, 6.1, 30.98], [2.53, 4.5, 29.15], [0.84, 2.9, 28.44], [0.84, 4.5, 27.5], [2.53, 2.9, 26.59], [0.84, 4.5, 25.71], [0.84, 6.1, 24.83], [2.53, 4.51, 24.09], [0.84, 6.1, 36.04], [2.53, 7.7, 35.36], [2.53, 6.1, 34.42], [0.84, 7.7, 33.54], [2.53, 9.3, 32.64], [2.53, 7.7, 31.69], [0.84, 9.3, 30.98], [2.53, 7.7, 29.15], [0.84, 6.1, 28.45], [0.84, 7.7, 27.5], [2.53, 6.11, 26.6], [0.84, 7.7, 25.7], [0.84, 9.3, 24.8], [2.53, 7.72, 24.03]], "relaxed_positions_A": [[0.85, 5.41, 7.16], [0.85, 3.07, 7.38], [2.54, 6.63, 8.44], [2.54, 4.14, 8.86], [2.54, 1.96, 10.32], [0.85, 4.81, 10.72], [0.85, 8.52, 10.83], [2.54, 6.75, 11.06], [0.85, 1.28, 11.97], [2.54, 3.54, 12.23], [0.85, 7.66, 13.16], [2.54, 5.89, 13.39], [2.54, 9.59, 13.49], [0.85, 2.86, 13.87], [0.85, 0.68, 15.32], [0.85, 7.82, 15.78], [2.54, 1.76, 16.73], [2.54, 8.91, 17.19], [2.54, 6.66, 18.57], [0.85, 9.53, 18.99], [0.85, 3.57, 19.26], [2.54, 1.81, 19.36], [0.84, 5.97, 20.19], [2.54, 8.31, 20.45], [0.84, 2.93, 21.7], [2.54, 1.02, 21.68], [2.54, 4.79, 21.76], [0.84, 7.5, 22.06], [0.84, 9.27, 36.11], [2.53, 1.28, 35.43], [2.53, 9.27, 34.49], [0.84, 1.28, 33.61], [2.53, 2.88, 32.71], [2.53, 1.28, 31.76], [0.84, 2.88, 31.05], [2.54, 1.28, 29.22], [0.84, 9.27, 28.5], [0.84, 1.28, 27.54], [2.54, 9.26, 26.62], [0.84, 1.29, 25.72], [0.84, 2.88, 24.82], [2.54, 1.3, 24.06], [0.84, 2.88, 36.11], [2.53, 4.48, 35.43], [2.53, 2.88, 34.49], [0.84, 4.48, 33.61], [2.53, 6.08, 32.71], [2.53, 4.48, 31.76], [0.84, 6.08, 31.05], [2.54, 4.48, 29.22], [0.84, 2.88, 28.5], [0.84, 4.47, 27.55], [2.54, 2.87, 26.66], [0.84, 4.47, 25.75], [0.84, 6.08, 24.86], [2.54, 4.48, 24.13], [0.84, 6.07, 36.11], [2.53, 7.67, 35.43], [2.53, 6.08, 34.49], [0.84, 7.67, 33.61], [2.53, 9.27, 32.71], [2.53, 7.67, 31.76], [0.84, 9.27, 31.05], [2.54, 7.67, 29.22], [0.84, 6.08, 28.51], [0.84, 7.68, 27.55], [2.54, 6.08, 26.65], [0.84, 7.67, 25.73], [0.84, 9.27, 24.82], [2.54, 7.68, 24.03]], "largest_force_eV_per_A": 0.028}, "run_times": ["structure search with the learned potential PET-MAD and D3 (70 atoms): 105 s on 16 vCPUs (AMD EPYC).", "r²SCAN+rVV10 relaxation of a slab in our DFT code, 5 runs (28 to 70 atoms): 40 to 281 s each on 16 vCPUs (AMD EPYC, Intel Xeon).", "r²SCAN+rVV10 single point of a slab in our DFT code, 5 runs (28 to 70 atoms): 47 to 147 s each on 16 vCPUs (Intel Xeon)."]}